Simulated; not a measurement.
{"formula": "Sr3ZnPtO6", "space_group": "R-3c", "property": "refractive index and optical absorption", "method": {"name": "r²SCAN by independent particles, moved to HSE06's gap, without excitons, local fields, phonons or spin–orbit coupling", "program": "dft", "known_error": "In our tests on 54 crystals with direct gaps over 1.2 eV, it missed the refractive index measured below the gap by 3% on average, while Abbe numbers were about a quarter too high, and absorption near the edge was often only half the measured."}, "notes": ["If p, d or f levels of Pt form a band edge, spin–orbit coupling mixes them, which can brighten a weak or forbidden transition, though not one that parity forbids.", "If this gap lies between the filled and the empty d levels of Pt, excitations within that shell can absorb light far below it.", "The onsets share the error of HSE06's gap. We have no test on such crystals, and in our tests on nine compounds of Pd, Pt or Ir without moments, none an oxide, fluoride or chloride, HSE06 missed the measured gap by 0.3 eV on average, either way.", "Coordinates of k are in the reciprocal axes of the conventional cell.", "The remaining notes are on the crystal's structure and ground state.", "In our tests on compounds of Rh, Ir, Pd, Pt or Au with oxygen or a halogen, the gap in r²SCAN was typically 30 to 50% narrower than HSE06's, which may itself be too wide."], "caution": "Some of these results are doubtful; see the notes after them.", "values": {"refractive_index_at_long_wavelengths": 2.04, "electronic_permittivity": 4.18, "refractive_index_at_589_nm": 2.09, "refractive_index_at_589_nm_by_polarisation": {"across c": 2.06, "along c": 2.16}, "birefringence_at_long_wavelengths": 0.094, "birefringence_at_589_nm": 0.105, "abbe_number": 32, "onset_of_direct_absorption_at_1_per_μm_eV": 4.56, "onset_above_band_gap_eV": 0.16, "onset_of_direct_absorption_at_10_per_μm_eV": 4.96, "direct_absorption_at_589_nm_per_μm": 0, "efficiency_of_an_ideal_solar_cell_0.5_μm_thick_by_direct_absorption_percent": 0.0}, "structure": {"cell": {"a": 9.6, "c": 11.244}, "sites": [["Sr", "18e", 0.3642, 0, 0.25], ["Zn", "6a", 0, 0, 0.25], ["Pt", "6b", 0, 0, 0], ["O", "36f", 0.0203, 0.1728, 0.3861]], "relaxed_in": "r²SCAN", "starting_structure": "a measured one from the Crystallography Open Database"}, "ground_state": {"method": "r²SCAN", "program": "dft", "energy_above_hull_meV_per_atom": 0, "magnetic_order": "none"}, "notes_on_the_results": {"notes": ["Every transition is moved up by 1.34 eV, which makes the least direct gap 4.49 eV, as in HSE06. The band gap in HSE06 is 4.39 eV, and without phonons nothing is absorbed between the two.", "The transition across r²SCAN's least direct gap, at the zone-boundary point k = (0.5, 0.5, 0), is forbidden or nearly so: its Kane energy 2|p|²/m is under 0.01 eV. The first transition at that point whose mean Kane energy is 1 eV or more lies 1.45 eV higher.", "The polarisations' onsets lie close together: their spread, from where one reaches 1 per μm to where all do, is 0.03 eV.", "Up to 11 eV, the mean ε₂, smoothed, has peaks of 0.87 at 5.0 eV, 5.4 at 6.7 eV, 8.8 at 7.7 eV and 3.8 at 9.9 eV.", "Spin–orbit coupling, which is left out, narrows the least direct gap by 0.15 eV, and may move the onsets by as much."]}, "run_times": {"this_property": ["HSE06 single point with band energies (22 atoms, 3×3×3 k-mesh, bands at 2 k-points): 36 s on 16 vCPUs (AMD EPYC).", "r²SCAN single point with independent-particle optics, 2 runs (22 atoms, 54 k-points): 21 s (1 k-point for the optics, 75 empty bands) and 12 min (105 empty bands) on 4 vCPUs (AMD EPYC).", "Together these used 59 vCPU-minutes."]}}